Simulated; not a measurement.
{"formula": "GdCrO3", "space_group": "Pnma", "property": "a calculation that gave no result", "of": {"calculation": "magnetocrystalline anisotropy", "settings": {"functional": "r2SCAN", "self-consistent": true}}, "method": {"name": "magnetocrystalline anisotropy, for the crystal as relaxed in r²SCAN+U (U = 1 eV on Cr)", "program": "dft"}, "notes": ["The remaining notes are on the crystal's structure and ground state.", "In our tests on oxides, the gap in r²SCAN with a U missed measured ones by 0.5 eV on average, and was about as often too wide as too narrow.", "r²SCAN+U can choose the wrong magnetic order, or give one to a crystal that really has none."], "caution": "The crystal's structure or ground state is in some doubt; see the notes after the results.", "structure": {"cell": {"a": 5.536, "b": 7.611, "c": 5.311}, "sites": [["Gd", "4c", 0.0607, 0.25, 0.4848], ["Cr", "4a", 0, 0, 0], ["O", "4c", 0.4705, 0.25, 0.597], ["O", "8d", 0.2019, 0.5503, 0.6986]], "relaxed_in": "r²SCAN+U (U = 1 eV on Cr)", "starting_structure": "a measured one from the Crystallography Open Database"}, "ground_state": {"method": "r²SCAN+U", "program": "dft", "energy_above_hull_meV_per_atom": 0, "magnetic_order": "antiferromagnetic", "kind_of_order_is_decided_in_this_method": false}, "notes_on_the_results": {"notes": ["The anisotropy is not settled, since the spins' response to spin–orbit coupling comes out unstable. An unstable response may be the method's fault, or the calculated collinear order may be no minimum.", "The remaining notes are on the crystal's structure and ground state.", "The magnetic order is undecided, since the lowest states are too close to rank with confidence."]}, "run_times": {"this_calculation": ["r²SCAN single point with force-theorem magnetic anisotropy, stopped by an error, 3 runs (20 atoms, 54 k-points, spin-polarised): 58 s to 2.0 min each on 16 vCPUs (AMD EPYC), summing to 4.0 min."]}}